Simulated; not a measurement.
{"formula": "LaBr2F", "space_group": "P6_3/mmc", "property": "electric field gradients and quadrupole couplings", "method": {"name": "r²SCAN+rVV10", "program": "dft", "known_error": "In our tests on 74 crystals, 83 quadrupole couplings of various elements lay typically 10% from the measured ones, and within 25% four times in five, though small ones can be far off."}, "notes": ["The gradients are for atoms at rest. Vzz is the tensor's principal value of largest size. A coupling is the size of eQVzz/h, for the isotope's tabulated quadrupole moment Q (Stone, IAEA, INDC(NDS)-0833, 2021).", "The remaining notes are on the crystal's structure and ground state.", "The gap of a halide in r²SCAN+rVV10 is typically 25 to 35% too narrow, by our tests."], "structure": {"cell": {"a": 4.202, "c": 13.969}, "sites": [["La", "2b", 0, 0, 0.25], ["Br", "4f", "1/3", "2/3", 0.6094], ["F", "2c", "1/3", "2/3", 0.25]], "relaxed_in": "r²SCAN+rVV10", "starting_structure": "a calculated one, made by putting other elements into a structure from the Materials Project or the Crystallography Open Database and relaxing it with the learned potential PET-OMat"}, "values": {"sites": {"La": {"Vzz_1e21_V_per_m2": 14.3, "asymmetry": 0.0, "isotope": "139La", "quadrupole_coupling_size_MHz": 71.2, "highest_NQR_line_MHz": 15.2}, "Br": {"Vzz_1e21_V_per_m2": 1.95, "asymmetry": 0.0, "Vzz_axis": "along c", "isotope": "79Br", "quadrupole_coupling_size_MHz": 14.5, "highest_NQR_line_MHz": 7.27}, "F": {"Vzz_1e21_V_per_m2": -4.98, "asymmetry": 0.0}}}, "ground_state": {"method": "r²SCAN+rVV10", "program": "dft", "energy_above_hull_meV_per_atom": 3, "magnetic_order": "none"}, "notes_on_the_results": {"notes": ["By Löwdin's projections, Br's p orbital along the axis of Vzz holds 1.78 electrons, and the two across it 1.80 each on average. These counts move charge from anions to cations, so they compare only between sites with like neighbours, and to about 0.03 electron. In our tests an imbalance of under 0.2 electron followed the gradient poorly."]}, "run_times": {"this_property": ["r²SCAN+rVV10 single point with electric field gradients (8 atoms, 243 k-points): 13 s on 4 vCPUs (Intel Xeon).", "r²SCAN+rVV10 single point (8 atoms, 243 k-points): 24 s on 4 vCPUs (Intel Xeon).", "Together these used 2.5 vCPU-minutes."]}}